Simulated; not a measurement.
{"formula": "Sr2CeTaO6", "space_group": "P2_1/c", "property": "band gap", "method": {"name": "HSE06, without phonons or spin–orbit coupling", "program": "dft", "known_error": "We have no test on such magnets, and in our tests on 44 magnetic insulators of 3d metals HSE06 missed the measured gap by 0.7 eV on average."}, "notes": ["Spin–orbit coupling, which is left out, splits a partly filled f shell, and may change this gap markedly.", "The remaining notes are on the crystal's structure and ground state.", "r²SCAN+U can choose the wrong magnetic order, or give one to a crystal that really has none."], "caution": "The crystal's structure or ground state is in some doubt; see the notes after the results.", "structure": {"cell": {"a": 5.877, "b": 6.034, "c": 10.221, "beta": 124.8}, "sites": [["Sr", "4e", 0.2604, 0.0452, 0.7482], ["Ce", "2a", 0, 0, 0], ["Ta", "2d", 0.5, 0, 0.5], ["O", "4e", 0.1766, 0.0375, 0.2731], ["O", "4e", 0.2732, 0.6852, 0.047], ["O", "4e", 0.3764, 0.2278, 0.0568]], "relaxed_in": "r²SCAN+U (U = 1 eV on Ce)", "starting_structure": "a calculated one from the Alexandria database"}, "values": {"band_gap_eV": 2.77, "gap_type": "direct", "valence_top_at": "Γ", "conduction_bottom_at": "Γ", "least_direct_gap_eV": 2.77, "band_gap_with_spin_orbit_eV": null, "sizes_of_the_largest_moments_within_atomic_spheres_μB": {"Ce": 0.93}}, "ground_state": {"method": "r²SCAN+U", "program": "dft", "energy_above_hull_meV_per_atom": 0, "band_gap_eV": 1.24, "band_gap_with_spin_orbit_eV": 1.17, "magnetic_order": "ferromagnetic", "kind_of_order_is_decided_in_this_method": false}, "notes_on_the_results": {"notes": ["Both edges belong to the majority spin.", "HSE06 with spin–orbit coupling isn't set up here for magnets. The change that the coupling makes in r²SCAN+U would leave a gap of 2.70 eV, but what it does to this partly filled shell there needn't hold in HSE06.", "The remaining notes are on the crystal's structure and ground state.", "The magnetic order is undecided, since the lowest states are too close to rank with confidence.", "The gap depends on the order: in r²SCAN+U and on the same k-points, another state, with opposed spins and no net moment, has a gap that is 0.05 eV wider."]}, "run_times": {"this_property": ["HSE06 single point with band energies (20 atoms, 24 k-points, bands at 5 k-points, spin-polarised): 9.0 min on 16 vCPUs (Intel Xeon)."]}}